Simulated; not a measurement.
{"formula": "InGaAs2", "space_group": "P-4m2", "property": "Seebeck coefficient against doping and temperature", "of": {"carriers": "electrons"}, "method": {"name": "Boltzmann equation at a constant relaxation time, on r²SCAN's bands with spin–orbit coupling and without rVV10", "program": "The DFT code and BoltzTraP2 26.3.1", "known_error": "In our tests on 18 doped crystals with gaps under 1 eV in r²SCAN, it missed 76 measured coefficients by 24 μV/K in the median, and nine in ten by under 100."}, "notes": ["BoltzTraP2 interpolated the bands from 187 k-points that symmetry leaves distinct, and misses further points near the edges by about 1 meV.", "The undoped values hang on the gap, and the coefficient above all on the assumption that electrons and holes have the same relaxation time. At 300 K they hold only for a perfect crystal, since a real one's defects can outnumber so few carriers.", "Each mass is that of one parabolic band with as many electrons and the same conductivity or Seebeck coefficient. Those are of the electrons alone, and count the undoped crystal's own among them.", "The values without an axis are for grains of all orientations side by side.", "While one sign of carrier conducts, the coefficient depends on how the relaxation time changes with energy, and not on its length. The second set of values has scattering in proportion to the density of states, which in doped crystals missed measurements by more, nearly always falling short, and sometimes had the wrong sign.", "Doping only moves the Fermi level in the static crystal's bands, which is crude at 10²¹ per cm³. Phonon drag and polarons are left out, and whether the crystal can be so doped or so heated isn't calculated."], "caution": "Some of these results are doubtful; see the notes after them.", "values": {"net_doping_per_cm3": [1e+18, 1e+19, 1e+20, 1e+21], "seebeck_coefficient_microvolt_per_K": {"300 K": [-96, -34, null, null], "600 K": [-170, -71, null, null], "900 K": [-156, -115, null, null]}, "seebeck_coefficient_with_scattering_by_density_of_states_microvolt_per_K": {"300 K": [-42, -2, null, null], "600 K": [-97, -7, null, null], "900 K": [-108, -20, null, null]}, "seebeck_coefficient_by_axis_microvolt_per_K": {"a": {"300 K": [-94, -34, null, null], "600 K": [-168, -70, null, null], "900 K": [-156, -114, null, null]}, "c": {"300 K": [-99, -35, null, null], "600 K": [-173, -73, null, null], "900 K": [-158, -116, null, null]}}, "conductivity_over_relaxation_time_1e18_per_ohm_m_s": {"300 K": [0.63, 3.6, null, null], "600 K": [0.57, 3.4, null, null], "900 K": [0.82, 3.2, null, null]}, "conductivity_over_relaxation_time_by_axis_1e18_per_ohm_m_s": {"a": {"300 K": [0.69, 3.8, null, null], "600 K": [0.61, 3.6, null, null], "900 K": [0.87, 3.4, null, null]}, "c": {"300 K": [0.52, 3.1, null, null], "600 K": [0.47, 3.0, null, null], "900 K": [0.7, 2.8, null, null]}}, "undoped_seebeck_coefficient_microvolt_per_K": {"300 K": -389, "600 K": -198, "900 K": -135}, "undoped_seebeck_coefficient_with_scattering_by_density_of_states_microvolt_per_K": {"300 K": -450, "600 K": -206, "900 K": -133}, "undoped_seebeck_coefficient_by_axis_microvolt_per_K": {"a": {"300 K": -384, "600 K": -198, "900 K": -136}, "c": {"300 K": -404, "600 K": -199, "900 K": -134}}, "undoped_conductivity_over_relaxation_time_1e18_per_ohm_m_s": {"300 K": 0.0035, "600 K": 0.15, "900 K": 0.62}, "undoped_conductivity_over_relaxation_time_by_axis_1e18_per_ohm_m_s": {"a": {"300 K": 0.0038, "600 K": 0.16, "900 K": 0.67}, "c": {"300 K": 0.0028, "600 K": 0.12, "900 K": 0.53}}, "undoped_carriers_of_each_sign_per_cm3": {"300 K": 3900000000000000.0, "600 K": 2.2e+17, "900 K": 1.2e+18}, "fermi_level_above_the_conduction_band_bottom_eV": {"300 K": [0.1, 0.33, null, null], "600 K": [0.07, 0.31, null, null], "900 K": [0.06, 0.28, null, null]}, "conductivity_mass_in_electron_masses": {"300 K": [0.044, 0.079, null, null], "600 K": [0.052, 0.082, null, null], "900 K": [0.065, 0.09, null, null]}, "seebeck_mass_in_electron_masses": {"300 K": [0.034, 0.053, null, null], "600 K": [0.039, 0.057, null, null], "900 K": [0.047, 0.067, null, null]}, "highest_power_factor_over_relaxation_time_1e10_W_per_m_K2_s": {"300 K": 0.62, "600 K": 2.8, "900 K": 8.7}, "doping_at_that_power_factor_per_cm3": {"300 K": 5e+17, "600 K": 3e+19, "900 K": 4e+19}, "seebeck_coefficient_at_that_power_factor_microvolt_per_K": {"300 K": -131, "600 K": -61, "900 K": -101}, "with_a_coefficient_of_at_least_100_microvolt_per_K": {"highest_power_factor_over_relaxation_time_1e10_W_per_m_K2_s": {"600 K": 1.8}, "doping_at_that_power_factor_per_cm3": {"600 K": 3e+18}, "seebeck_coefficient_at_that_power_factor_microvolt_per_K": {"600 K": -114}}, "gap_of_these_bands_eV": 0.27}, "structure": {"cell": {"a": 4.136, "c": 5.898}, "sites": [["In", "1a", 0, 0, 0], ["Ga", "1c", 0.5, 0.5, 0.5], ["As", "2g", 0, 0.5, 0.2702]], "relaxed_in": "r²SCAN+rVV10", "starting_structure": "a calculated one from the Materials Project"}, "ground_state": {"method": "r²SCAN+rVV10", "program": "dft", "energy_above_hull_meV_per_atom": 23, "magnetic_order": "none"}, "notes_on_the_results": {"notes": ["The undoped crystal's own electrons and holes change the coefficient by 10 μV/K or more up to 10¹⁸ per cm³ at 900 K, and the second set's often at heavier doping and lower temperature too. Those values hang on the gap, and on giving electrons and holes the same relaxation time. r²SCAN usually makes a gap too narrow. HSE06 gives these bands a gap of 0.59 eV.", "The bands have a gap of 0.27 eV, against a gap of 0.37 eV without spin–orbit coupling.", "Within 0.3 eV of their bottom, the conduction bands have minima at Γ (one valley).", "A null Seebeck coefficient at one doping is where the Fermi level would lie over 0.5 eV beyond the gap, which wasn't calculated.", "The highest power factor is sought among the dopings of 10¹⁷ to 10²¹ per cm³ that give the coefficient the carriers' own sign, and leave the Fermi level within 0.5 eV of the gap. At 600 and 900 K it is still rising at one of those limits. At 600 K its coefficient is under 100 μV/K in size, so the carriers' own conduction of heat would leave a poor thermoelectric.", "The remaining notes are on the crystal's structure and ground state.", "Another structure of this formula, one from Alexandria in space group I-42d, lies 15 meV per atom below the crystal.", "In r²SCAN+rVV10, a gap as narrow as this crystal's is often half the real one, or less."]}, "run_times": {"this_property": ["r²SCAN single point, 2 runs (4 atoms): 5 s (96 k-points) and 10 s (392 k-points) on 4 vCPUs (AMD EPYC).", "r²SCAN single point with band energies, 3 runs (4 atoms, 216 k-points): from 6 s (bands at 3 k-points) to 14 s (bands at 138 k-points) on 4 vCPUs (AMD EPYC), summing to 27 s.", "r²SCAN+SOC single point with band energies, 2 runs (4 atoms, 245 k-points): 17 s (bands at 26 k-points) and 21 s (bands at 50 k-points) on 4 vCPUs (AMD EPYC).", "r²SCAN+SOC single point with band energies, 2 runs (4 atoms, 245 k-points): 9 s (bands at 70 k-points) and 9 s (bands at 69 k-points) on 16 vCPUs (AMD EPYC).", "BoltzTraP2, band interpolation and Boltzmann transport (4 atoms, 10 bands, 187 irreducible k-points): 15 s on 4 vCPUs (Intel Xeon).", "BoltzTraP2, band interpolation and search for valleys (4 atoms, 10 bands, 187 irreducible k-points): 14 s on 4 vCPUs (Intel Xeon).", "Together these used 12 vCPU-minutes."]}}